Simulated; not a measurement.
{"material": "amorphous MgSnO₃ on Ge", "family": "amorphous insulators on silicon, germanium and other cubic channels", "design": {"channel": "Ge", "host": "Sn", "guest": "Mg", "share": 0.5, "nitrogen": 0}, "what": "one periodic stack of amorphous MgSnO₃ and Ge(001), with two interfaces", "formula": "Mg29Sn29Ge88O103", "method": "A stack is periodic, with two abrupt interfaces on Ge(001), and has no native oxide, interlayer, hydrogen or fixed charge. The insulator has just enough extra anions to take the electrons of the faces' cut bonds. The insulator was melted and quenched between the faces by the learned potential PET-MAD, with every mass set to 25 u, under restraints that keep the channel whole, its back bonds free of anions, the anions apart and the film unpolarised. Then r²SCAN relaxed it for up to about eight steps at one k-point, with the channel's inner planes held, and lined up the two sides by the potentials at their atoms. The insulator's edges are medians over 6 cells of the glass alone, which PET-MAD quenched and r²SCAN relaxed. They are from PBE0 with 1/ε∞ of exact exchange, in one snapshot of PET-MAD's zero-point and 300 K vibrations. The channel's edges are HSE06's at r²SCAN's lattice, with the valence edge raised as spin–orbit coupling raises r²SCAN's. The code is our DFT code, but for the channel's lattice and spin–orbit shift and the glass's ε∞, which are VASP's.", "check_against_measurements": {"summary": "This method failed its check, against internal photoemission from one group on 12 channels and photoemission from seven groups on silicon. Between channels, a change in the insulator's conduction edge over the channel's valence edge was 0.68 eV off (root mean square), where 0.5 was allowed and predicting no change gives 0.70. A change of insulator was 0.69 eV off for electrons, against 0.64, and 0.87 for holes, against 0.92. Without silica, both were about twice as far off as predicting no change. Against internal photoemission, the conduction edges of insulators other than silica lay 0.5 eV too low on silicon, on average, and 0.5 eV too high on germanium. Barriers for holes were 0.7 eV too high on average, and Al₂O₃'s and HfO₂'s on silicon 0.9 to 2.3 eV too high. Nine of the alloy channels weren't compared, SiGe among them. The channel's gap, which the barrier for electrons subtracts, is unchecked, as are the density, the permittivity and the bonds.", "properties": {}}, "caveats": ["The potential feels no long-range field, and it sets where the ions near the interface end up, and so the interface's dipole. Melting eight pairs again in r²SCAN moved their mean barriers by up to 0.7 eV, and the standard errors leave that out.", "A stack has a gap if r²SCAN gives it over 0.3 eV at its one k-point. The others are averaged in, and the mean is unsound if they are the majority.", "By our own rule, a cell is partly crystallised if its cations' strongest Bragg peak is over half a perfect crystal's. Glassy ones have 0.15 to 0.4 of it, and some lie between.", "The hybrid's gaps of these glasses can miss those of real films by about 2 eV either way. Silica's is 9.9 eV against a measured 8.9 (Afanas'ev and Stesmans, 2000)."], "this_stack": {"electron_barrier_ev": null, "hole_barrier_ev": null, "r2scan_gap_at_one_k_point_ev": 0.179}, "mean_of_all_stacks": {"electron_barrier_ev": null, "hole_barrier_ev": null, "percent_with_a_gap": 30.0}, "partly_crystallised": false, "strongest_bragg_peak_of_the_cations": 0.234, "mean_atom_of_the_channel_faces": {"bonds_to_insulator_anions": 2.188, "bonds_to_insulator_cations": 0.312, "bonds_along_the_face": 0.0, "share_with_under_four_bonds": 0.0}, "largest_force_left_ev_angstrom": 0.205, "quench_ps": 14.4, "structure_from_learned_potential": {"lattice_angstrom": [[11.361, 0.0, 0.0], [0.0, 11.361, 0.0], [0.0, 0.0, 32.486]], "sites_fractional": [["Ge", 0.0119, 0.9892, 0.4332], ["Ge", 0.2086, 0.2202, 0.4436], ["Ge", 0.0175, 0.524, 0.4433], ["Ge", 0.2406, 0.7345, 0.4471], ["Ge", 0.4973, 0.0291, 0.4367], ["Ge", 0.73, 0.2076, 0.4372], ["Ge", 0.5138, 0.5002, 0.4381], ["Ge", 0.7074, 0.7378, 0.4428], ["Ge", 0.1161, 0.3735, 0.3978], ["Ge", 0.3635, 0.14, 0.3937], ["Ge", 0.1366, 0.8636, 0.392], ["Ge", 0.3702, 0.6179, 0.3947], ["Ge", 0.6318, 0.3646, 0.3959], ["Ge", 0.8728, 0.1097, 0.3925], ["Ge", 0.605, 0.8744, 0.3957], ["Ge", 0.8673, 0.6303, 0.3999], ["Ge", 0.9952, 0.2486, 0.3517], ["Ge", 0.2522, 0.0006, 0.3502], ["Ge", 0.9962, 0.7467, 0.3517], ["Ge", 0.245, 0.4924, 0.3514], ["Ge", 0.4987, 0.2539, 0.3503], ["Ge", 0.7422, 0.99, 0.3507], ["Ge", 0.4928, 0.745, 0.3502], ["Ge", 0.7525, 0.4999, 0.3529], ["Ge", 0.125, 0.125, 0.306], ["Ge", 0.375, 0.375, 0.306], ["Ge", 0.125, 0.625, 0.306], ["Ge", 0.375, 0.875, 0.306], ["Ge", 0.625, 0.125, 0.306], ["Ge", 0.875, 0.375, 0.306], ["Ge", 0.625, 0.625, 0.306], ["Ge", 0.875, 0.875, 0.306], ["Ge", 0.0, 0.0, 0.2623], ["Ge", 0.25, 0.25, 0.2623], ["Ge", 0.0, 0.5, 0.2623], ["Ge", 0.25, 0.75, 0.2623], ["Ge", 0.5, 0.0, 0.2623], ["Ge", 0.75, 0.25, 0.2623], ["Ge", 0.5, 0.5, 0.2623], ["Ge", 0.75, 0.75, 0.2623], ["Ge", 0.125, 0.375, 0.2186], ["Ge", 0.375, 0.125, 0.2186], ["Ge", 0.125, 0.875, 0.2186], ["Ge", 0.375, 0.625, 0.2186], ["Ge", 0.625, 0.375, 0.2186], ["Ge", 0.875, 0.125, 0.2186], ["Ge", 0.625, 0.875, 0.2186], ["Ge", 0.875, 0.625, 0.2186], ["Ge", 0.0, 0.25, 0.1749], ["Ge", 0.25, 0.0, 0.1749], ["Ge", 0.0, 0.75, 0.1749], ["Ge", 0.25, 0.5, 0.1749], ["Ge", 0.5, 0.25, 0.1749], ["Ge", 0.75, 0.0, 0.1749], ["Ge", 0.5, 0.75, 0.1749], ["Ge", 0.75, 0.5, 0.1749], ["Ge", 0.125, 0.125, 0.1311], ["Ge", 0.375, 0.375, 0.1311], ["Ge", 0.125, 0.625, 0.1311], ["Ge", 0.375, 0.875, 0.1311], ["Ge", 0.625, 0.125, 0.1311], ["Ge", 0.875, 0.375, 0.1311], ["Ge", 0.625, 0.625, 0.1311], ["Ge", 0.875, 0.875, 0.1311], ["Ge", 0.0034, 0.0029, 0.0831], ["Ge", 0.2554, 0.2448, 0.0853], ["Ge", 0.9994, 0.4947, 0.0858], ["Ge", 0.234, 0.7691, 0.0858], ["Ge", 0.5095, 0.9976, 0.0878], ["Ge", 0.757, 0.2459, 0.0863], ["Ge", 0.4944, 0.5031, 0.0897], ["Ge", 0.761, 0.7411, 0.0889], ["Ge", 0.1148, 0.3546, 0.0424], ["Ge", 0.403, 0.1322, 0.0419], ["Ge", 0.1308, 0.9195, 0.0229], ["Ge", 0.3631, 0.6301, 0.0507], ["Ge", 0.6361, 0.3911, 0.0505], ["Ge", 0.8798, 0.1241, 0.0373], ["Ge", 0.642, 0.8686, 0.0482], ["Ge", 0.8906, 0.6355, 0.0393], ["Ge", 0.0412, 0.194, 0.9839], ["Ge", 0.3434, 0.9653, 0.996], ["Ge", 0.0039, 0.7692, 0.9895], ["Ge", 0.2125, 0.5258, 0.0102], ["Ge", 0.526, 0.2838, 0.0001], ["Ge", 0.7697, 0.9641, 0.9961], ["Ge", 0.5115, 0.7362, 0.0115], ["Ge", 0.7254, 0.533, 0.0029], ["O", 0.738, 0.6588, 0.7092], ["Mg", 0.5705, 0.5151, 0.9329], ["O", 0.4798, 0.4903, 0.8803], ["O", 0.0776, 0.3661, 0.7407], ["O", 0.4975, 0.8082, 0.5044], ["Sn", 0.4856, 0.6343, 0.5164], ["O", 0.3289, 0.2688, 0.5667], ["Sn", 0.868, 0.1886, 0.5299], ["Mg", 0.1872, 0.4379, 0.6985], ["Sn", 0.8922, 0.9676, 0.5918], ["O", 0.2453, 0.5066, 0.9582], ["O", 0.6353, 0.235, 0.8164], ["Sn", 0.0191, 0.5821, 0.8112], ["O", 0.155, 0.7234, 0.6311], ["O", 0.4774, 0.7282, 0.8779], ["O", 0.9792, 0.2175, 0.8477], ["Mg", 0.1376, 0.0804, 0.6725], ["O", 0.1493, 0.9654, 0.7891], ["Mg", 0.3523, 0.3825, 0.5238], ["Mg", 0.3054, 0.0499, 0.7826], ["Mg", 0.0881, 0.9529, 0.5158], ["Mg", 0.2042, 0.6442, 0.5209], ["O", 0.3935, 0.845, 0.8022], ["Sn", 0.277, 0.6022, 0.6081], ["O", 0.1043, 0.0419, 0.9804], ["O", 0.436, 0.8438, 0.9807], ["O", 0.3239, 0.3819, 0.7378], ["O", 0.0832, 0.613, 0.0017], ["Sn", 0.8362, 0.5375, 0.6742], ["O", 0.8248, 0.2195, 0.7706], ["Sn", 0.4094, 0.8808, 0.8616], ["Mg", 0.6447, 0.9058, 0.5331], ["O", 0.6778, 0.9821, 0.9529], ["O", 0.7396, 0.8016, 0.4897], ["Mg", 0.5784, 0.0862, 0.8403], ["O", 0.0219, 0.8308, 0.7161], ["O", 0.9652, 0.9095, 0.4762], ["O", 0.1138, 0.6415, 0.4627], ["O", 0.8005, 0.263, 0.4809], ["O", 0.2606, 0.4537, 0.6408], ["O", 0.7524, 0.3459, 0.8807], ["Sn", 0.0748, 0.0709, 0.8332], ["Sn", 0.5727, 0.6477, 0.6774], ["O", 0.6949, 0.5918, 0.8863], ["Mg", 0.384, 0.9202, 0.6982], ["O", 0.3921, 0.0597, 0.8346], ["Mg", 0.1013, 0.5646, 0.9315], ["Sn", 0.3919, 0.2324, 0.7062], ["Mg", 0.7601, 0.5753, 0.7685], ["O", 0.9605, 0.4661, 0.6382], ["O", 0.2185, 0.245, 0.6829], ["O", 0.7553, 0.0961, 0.8696], ["Sn", 0.1983, 0.9217, 0.6071], ["O", 0.6055, 0.6195, 0.4604], ["O", 0.8646, 0.1392, 0.6152], ["O", 0.9061, 0.6798, 0.7782], ["O", 0.2402, 0.2762, 0.4924], ["O", 0.0093, 0.8495, 0.5612], ["O", 0.8102, 0.9378, 0.6515], ["O", 0.5454, 0.8252, 0.7186], ["Mg", 0.8819, 0.7898, 0.5221], ["Sn", 0.7366, 0.6806, 0.5969], ["Sn", 0.807, 0.2339, 0.8335], ["O", 0.2652, 0.0851, 0.6226], ["O", 0.8782, 0.8679, 0.9752], ["O", 0.1012, 0.7507, 0.8132], ["Sn", 0.5421, 0.0786, 0.9303], ["Mg", 0.9645, 0.4906, 0.546], ["O", 0.9862, 0.1307, 0.7048], ["Mg", 0.0092, 0.6885, 0.5973], ["O", 0.1343, 0.5941, 0.7117], ["O", 0.4863, 0.2113, 0.8892], ["O", 0.0201, 0.1114, 0.5365], ["Mg", 0.4801, 0.8149, 0.6076], ["O", 0.62, 0.016, 0.7883], ["O", 0.2091, 0.1885, 0.8052], ["O", 0.6216, 0.1088, 0.4574], ["O", 0.6786, 0.0769, 0.703], ["O", 0.9645, 0.6521, 0.8666], ["Mg", 0.4421, 0.714, 0.7603], ["O", 0.8412, 0.4594, 0.7293], ["Sn", 0.3084, 0.5068, 0.8532], ["Sn", 0.8476, 0.5065, 0.8808], ["O", 0.3138, 0.8027, 0.5785], ["Mg", 0.1815, 0.1816, 0.5462], ["O", 0.116, 0.0946, 0.456], ["O", 0.6244, 0.2065, 0.9649], ["O", 0.0417, 0.9829, 0.6271], ["O", 0.5357, 0.2893, 0.738], ["O", 0.3688, 0.0727, 0.7289], ["O", 0.9329, 0.2146, 0.9451], ["O", 0.5999, 0.6274, 0.9826], ["Sn", 0.3231, 0.2124, 0.8561], ["O", 0.1051, 0.2647, 0.6008], ["O", 0.4386, 0.234, 0.647], ["O", 0.6362, 0.7156, 0.7941], ["O", 0.2516, 0.8792, 0.8888], ["O", 0.9851, 0.4459, 0.9116], ["O", 0.2266, 0.0048, 0.5478], ["O", 0.6858, 0.5423, 0.6388], ["Sn", 0.6563, 0.8679, 0.7642], ["Sn", 0.9678, 0.8491, 0.7743], ["Sn", 0.1039, 0.7746, 0.879], ["O", 0.458, 0.3822, 0.9662], ["Sn", 0.5667, 0.6198, 0.8428], ["O", 0.4172, 0.6709, 0.6427], ["O", 0.4743, 0.95, 0.6485], ["O", 0.977, 0.4625, 0.4887], ["Mg", 0.0588, 0.2845, 0.9022], ["O", 0.2045, 0.6234, 0.8831], ["O", 0.6344, 0.7747, 0.6393], ["Sn", 0.8296, 0.9305, 0.8756], ["O", 0.7822, 0.0437, 0.545], ["O", 0.3517, 0.553, 0.5531], ["Sn", 0.4752, 0.4365, 0.7676], ["O", 0.5007, 0.5741, 0.7273], ["O", 0.2541, 0.359, 0.8853], ["O", 0.3989, 0.0211, 0.4777], ["O", 0.5495, 0.9655, 0.884], ["O", 0.7712, 0.8414, 0.5719], ["Mg", 0.4394, 0.0789, 0.612], ["O", 0.7313, 0.4493, 0.9569], ["O", 0.3936, 0.3522, 0.8199], ["O", 0.4968, 0.9667, 0.5654], ["O", 0.1767, 0.1348, 0.8822], ["O", 0.334, 0.6377, 0.4798], ["O", 0.2213, 0.8266, 0.4942], ["Mg", 0.1988, 0.3441, 0.7802], ["O", 0.8808, 0.4693, 0.8202], ["O", 0.2233, 0.9125, 0.6714], ["O", 0.0547, 0.7378, 0.9384], ["O", 0.1651, 0.4848, 0.8134], ["Sn", 0.927, 0.2998, 0.7302], ["O", 0.5813, 0.6737, 0.5662], ["Mg", 0.776, 0.2845, 0.9388], ["O", 0.6193, 0.4814, 0.8041], ["Mg", 0.2351, 0.8156, 0.7858], ["Mg", 0.8598, 0.8022, 0.6886], ["O", 0.8424, 0.286, 0.674], ["O", 0.3021, 0.7849, 0.7324], ["O", 0.3664, 0.0453, 0.9476], ["Mg", 0.6531, 0.1678, 0.7568], ["O", 0.8829, 0.6917, 0.6418], ["O", 0.9217, 0.9753, 0.8142], ["Sn", 0.9441, 0.3003, 0.6197], ["Sn", 0.8326, 0.0995, 0.6766], ["Mg", 0.2996, 0.3534, 0.9441], ["O", 0.8711, 0.6321, 0.5587], ["O", 0.1186, 0.5815, 0.5673], ["Sn", 0.2723, 0.279, 0.6236], ["Mg", 0.6299, 0.9317, 0.6694], ["O", 0.8855, 0.3381, 0.5627], ["O", 0.0339, 0.945, 0.8831], ["O", 0.1586, 0.2603, 0.956], ["Sn", 0.367, 0.9124, 0.5252], ["O", 0.4056, 0.5859, 0.8051], ["Sn", 0.1679, 0.7513, 0.6935], ["Mg", 0.182, 0.0131, 0.9231], ["O", 0.4807, 0.4587, 0.4904], ["O", 0.8146, 0.8829, 0.7415], ["Mg", 0.5676, 0.3498, 0.854]]}, "structure_after_r2scan": {"lattice_angstrom": [[11.361, 0.0, 0.0], [0.0, 11.361, 0.0], [0.0, 0.0, 32.486]], "sites_fractional": [["Ge", 0.0069, 0.9963, 0.4324], ["Ge", 0.2084, 0.2236, 0.4415], ["Ge", 0.0263, 0.5269, 0.4439], ["Ge", 0.2456, 0.7521, 0.4479], ["Ge", 0.5018, 0.0205, 0.4327], ["Ge", 0.7186, 0.2134, 0.4372], ["Ge", 0.5079, 0.5142, 0.4369], ["Ge", 0.7058, 0.7463, 0.4423], ["Ge", 0.1165, 0.3771, 0.3967], ["Ge", 0.3637, 0.1376, 0.3941], ["Ge", 0.1333, 0.8694, 0.3922], ["Ge", 0.3651, 0.6269, 0.3942], ["Ge", 0.6248, 0.3722, 0.3959], ["Ge", 0.8673, 0.1182, 0.393], ["Ge", 0.6115, 0.8746, 0.3918], ["Ge", 0.8701, 0.633, 0.4023], ["Ge", 0.9952, 0.2501, 0.3515], ["Ge", 0.2525, 0.001, 0.3501], ["Ge", 0.9968, 0.7469, 0.3521], ["Ge", 0.247, 0.495, 0.351], ["Ge", 0.4972, 0.2537, 0.3505], ["Ge", 0.7459, 0.9936, 0.3495], ["Ge", 0.4927, 0.7448, 0.3494], ["Ge", 0.7544, 0.502, 0.3535], ["Ge", 0.125, 0.125, 0.306], ["Ge", 0.375, 0.375, 0.306], ["Ge", 0.125, 0.625, 0.306], ["Ge", 0.375, 0.875, 0.306], ["Ge", 0.625, 0.125, 0.306], ["Ge", 0.875, 0.375, 0.306], ["Ge", 0.625, 0.625, 0.306], ["Ge", 0.875, 0.875, 0.306], ["Ge", 0.0, 0.0, 0.2623], ["Ge", 0.25, 0.25, 0.2623], ["Ge", 0.0, 0.5, 0.2623], ["Ge", 0.25, 0.75, 0.2623], ["Ge", 0.5, 0.0, 0.2623], ["Ge", 0.75, 0.25, 0.2623], ["Ge", 0.5, 0.5, 0.2623], ["Ge", 0.75, 0.75, 0.2623], ["Ge", 0.125, 0.375, 0.2186], ["Ge", 0.375, 0.125, 0.2186], ["Ge", 0.125, 0.875, 0.2186], ["Ge", 0.375, 0.625, 0.2186], ["Ge", 0.625, 0.375, 0.2186], ["Ge", 0.875, 0.125, 0.2186], ["Ge", 0.625, 0.875, 0.2186], ["Ge", 0.875, 0.625, 0.2186], ["Ge", 0.0, 0.25, 0.1749], ["Ge", 0.25, 0.0, 0.1749], ["Ge", 0.0, 0.75, 0.1749], ["Ge", 0.25, 0.5, 0.1749], ["Ge", 0.5, 0.25, 0.1749], ["Ge", 0.75, 0.0, 0.1749], ["Ge", 0.5, 0.75, 0.1749], ["Ge", 0.75, 0.5, 0.1749], ["Ge", 0.125, 0.125, 0.1311], ["Ge", 0.375, 0.375, 0.1311], ["Ge", 0.125, 0.625, 0.1311], ["Ge", 0.375, 0.875, 0.1311], ["Ge", 0.625, 0.125, 0.1311], ["Ge", 0.875, 0.375, 0.1311], ["Ge", 0.625, 0.625, 0.1311], ["Ge", 0.875, 0.875, 0.1311], ["Ge", 0.0005, 0.005, 0.0829], ["Ge", 0.2516, 0.2483, 0.0851], ["Ge", 0.9969, 0.4964, 0.0847], ["Ge", 0.2361, 0.7655, 0.0873], ["Ge", 0.5066, 0.0012, 0.088], ["Ge", 0.7559, 0.2466, 0.0862], ["Ge", 0.4932, 0.5036, 0.0898], ["Ge", 0.7576, 0.7439, 0.0888], ["Ge", 0.1126, 0.3577, 0.0405], ["Ge", 0.4005, 0.1367, 0.0413], ["Ge", 0.1213, 0.9282, 0.0194], ["Ge", 0.3595, 0.6277, 0.0491], ["Ge", 0.6346, 0.3931, 0.0493], ["Ge", 0.8732, 0.1243, 0.0353], ["Ge", 0.6356, 0.8706, 0.0483], ["Ge", 0.886, 0.6405, 0.0382], ["Ge", 0.032, 0.2032, 0.9839], ["Ge", 0.3366, 0.9704, 0.9968], ["Ge", 0.9922, 0.7762, 0.9885], ["Ge", 0.2083, 0.5279, 0.008], ["Ge", 0.5225, 0.2887, 0.9987], ["Ge", 0.7585, 0.9657, 0.9956], ["Ge", 0.5039, 0.7408, 0.0121], ["Ge", 0.7185, 0.5399, 0.0016], ["O", 0.7271, 0.6758, 0.7069], ["Mg", 0.5572, 0.5211, 0.9331], ["O", 0.4684, 0.5011, 0.879], ["O", 0.0608, 0.3789, 0.7409], ["O", 0.4968, 0.802, 0.5401], ["Sn", 0.4928, 0.634, 0.5194], ["O", 0.311, 0.2869, 0.567], ["Sn", 0.8591, 0.2044, 0.529], ["Mg", 0.1691, 0.4533, 0.6991], ["Sn", 0.8767, 0.9779, 0.5923], ["O", 0.2423, 0.5105, 0.9556], ["O", 0.6223, 0.243, 0.8155], ["Sn", 0.0079, 0.5942, 0.8079], ["O", 0.1425, 0.7223, 0.6321], ["O", 0.4633, 0.7387, 0.8746], ["O", 0.9669, 0.2245, 0.8459], ["Mg", 0.1233, 0.0923, 0.6748], ["O", 0.1351, 0.9741, 0.7861], ["Mg", 0.3489, 0.3895, 0.5227], ["Mg", 0.2928, 0.0581, 0.7804], ["Mg", 0.0796, 0.9675, 0.515], ["Mg", 0.2099, 0.6561, 0.5197], ["O", 0.3799, 0.8564, 0.7999], ["Sn", 0.2629, 0.6075, 0.6071], ["O", 0.0915, 0.0472, 0.979], ["O", 0.4241, 0.8466, 0.9814], ["O", 0.3087, 0.3954, 0.737], ["O", 0.0789, 0.613, 0.998], ["Sn", 0.8264, 0.5523, 0.6736], ["O", 0.8092, 0.2301, 0.7694], ["Sn", 0.3953, 0.8917, 0.8595], ["Mg", 0.634, 0.9364, 0.5348], ["O", 0.661, 0.9855, 0.9536], ["O", 0.7228, 0.8207, 0.4887], ["Mg", 0.5661, 0.0941, 0.8391], ["O", 0.0107, 0.8437, 0.714], ["O", 0.9588, 0.9171, 0.4756], ["O", 0.1331, 0.6376, 0.4618], ["O", 0.7827, 0.2745, 0.4814], ["O", 0.2423, 0.4649, 0.6416], ["O", 0.745, 0.3554, 0.8786], ["Sn", 0.0633, 0.0787, 0.8319], ["Sn", 0.5629, 0.6553, 0.6742], ["O", 0.6854, 0.6006, 0.883], ["Mg", 0.3715, 0.934, 0.6946], ["O", 0.3807, 0.0697, 0.832], ["Mg", 0.0949, 0.5734, 0.9323], ["Sn", 0.3752, 0.2469, 0.7055], ["Mg", 0.7477, 0.5876, 0.7678], ["O", 0.9519, 0.4739, 0.6403], ["O", 0.2011, 0.2578, 0.6833], ["O", 0.7439, 0.1021, 0.8681], ["Sn", 0.1828, 0.9473, 0.6059], ["O", 0.598, 0.6339, 0.4594], ["O", 0.8473, 0.1498, 0.6154], ["O", 0.8936, 0.694, 0.7757], ["O", 0.2449, 0.2781, 0.49], ["O", 0.9971, 0.8692, 0.5613], ["O", 0.7958, 0.947, 0.6506], ["O", 0.5361, 0.8373, 0.7144], ["Mg", 0.8696, 0.8077, 0.5205], ["Sn", 0.7295, 0.683, 0.5926], ["Sn", 0.7943, 0.2408, 0.8325], ["O", 0.2527, 0.1031, 0.6232], ["O", 0.8638, 0.8697, 0.9729], ["O", 0.0902, 0.7612, 0.8113], ["Sn", 0.5313, 0.0848, 0.9297], ["Mg", 0.9607, 0.5027, 0.5446], ["O", 0.9709, 0.1408, 0.7052], ["Mg", 0.003, 0.7041, 0.5952], ["O", 0.1185, 0.6092, 0.7157], ["O", 0.4722, 0.2182, 0.888], ["O", 0.0127, 0.1319, 0.5312], ["Mg", 0.4602, 0.824, 0.6056], ["O", 0.6052, 0.0247, 0.7863], ["O", 0.1967, 0.1972, 0.803], ["O", 0.6151, 0.1079, 0.457], ["O", 0.6622, 0.0856, 0.7013], ["O", 0.9518, 0.6635, 0.8634], ["Mg", 0.4338, 0.7252, 0.7583], ["O", 0.8266, 0.4729, 0.7283], ["Sn", 0.2962, 0.5171, 0.8525], ["Sn", 0.8392, 0.5172, 0.8786], ["O", 0.2937, 0.8274, 0.5807], ["Mg", 0.1717, 0.199, 0.5432], ["O", 0.1172, 0.0971, 0.4539], ["O", 0.6175, 0.2154, 0.9613], ["O", 0.0266, 0.002, 0.6268], ["O", 0.5204, 0.3008, 0.7369], ["O", 0.3541, 0.0846, 0.7263], ["O", 0.9254, 0.2272, 0.944], ["O", 0.5913, 0.6327, 0.9821], ["Sn", 0.3117, 0.2215, 0.8539], ["O", 0.0878, 0.2772, 0.6002], ["O", 0.4221, 0.2525, 0.6467], ["O", 0.6194, 0.7271, 0.7907], ["O", 0.2369, 0.8911, 0.8865], ["O", 0.9776, 0.4571, 0.9089], ["O", 0.2171, 0.0247, 0.5462], ["O", 0.678, 0.5489, 0.6389], ["Sn", 0.6455, 0.8794, 0.761], ["Sn", 0.958, 0.8621, 0.7723], ["Sn", 0.0906, 0.783, 0.878], ["O", 0.4506, 0.3862, 0.9652], ["Sn", 0.5555, 0.6298, 0.8412], ["O", 0.4074, 0.6748, 0.6385], ["O", 0.4618, 0.9628, 0.6437], ["O", 0.9907, 0.4596, 0.4892], ["Mg", 0.0491, 0.293, 0.9014], ["O", 0.1949, 0.6348, 0.8822], ["O", 0.6168, 0.7781, 0.6326], ["Sn", 0.8191, 0.9373, 0.872], ["O", 0.7767, 0.0567, 0.5446], ["O", 0.3458, 0.5633, 0.5523], ["Sn", 0.4613, 0.4489, 0.7664], ["O", 0.4901, 0.5844, 0.7245], ["O", 0.2428, 0.3667, 0.8834], ["O", 0.4137, 0.956, 0.4704], ["O", 0.5357, 0.9739, 0.8825], ["O", 0.7566, 0.8514, 0.5705], ["Mg", 0.427, 0.1011, 0.6097], ["O", 0.7226, 0.4601, 0.9544], ["O", 0.3828, 0.3617, 0.8184], ["O", 0.4815, 0.0186, 0.5581], ["O", 0.1665, 0.1405, 0.8797], ["O", 0.3541, 0.6801, 0.4819], ["O", 0.2091, 0.8376, 0.4963], ["Mg", 0.1842, 0.3543, 0.7797], ["O", 0.8693, 0.4827, 0.8174], ["O", 0.2087, 0.924, 0.6693], ["O", 0.0418, 0.7451, 0.9366], ["O", 0.1535, 0.4965, 0.8123], ["Sn", 0.9104, 0.313, 0.7299], ["O", 0.6222, 0.5943, 0.5561], ["Mg", 0.7683, 0.2949, 0.9373], ["O", 0.6067, 0.4922, 0.802], ["Mg", 0.2235, 0.8229, 0.783], ["Mg", 0.8495, 0.8126, 0.6872], ["O", 0.8262, 0.2949, 0.6742], ["O", 0.2937, 0.7961, 0.7293], ["O", 0.358, 0.0496, 0.9474], ["Mg", 0.6365, 0.1781, 0.7557], ["O", 0.872, 0.7025, 0.6392], ["O", 0.9087, 0.9886, 0.8113], ["Sn", 0.9276, 0.3109, 0.62], ["Sn", 0.8181, 0.109, 0.677], ["Mg", 0.2918, 0.3551, 0.9427], ["O", 0.8742, 0.649, 0.556], ["O", 0.1154, 0.5955, 0.5654], ["Sn", 0.2533, 0.2922, 0.6238], ["Mg", 0.6162, 0.9386, 0.6657], ["O", 0.8727, 0.3523, 0.5629], ["O", 0.0159, 0.9516, 0.8798], ["O", 0.1527, 0.2576, 0.953], ["Sn", 0.3578, 0.9217, 0.5275], ["O", 0.3928, 0.5955, 0.8032], ["Sn", 0.1559, 0.7614, 0.6923], ["Mg", 0.1804, 0.029, 0.924], ["O", 0.4689, 0.4685, 0.4879], ["O", 0.8045, 0.8975, 0.7393], ["Mg", 0.5538, 0.3585, 0.8527]]}, "definitions": "The barrier for holes is the channel's valence edge less the insulator's, and that for electrons is the insulator's conduction edge less the channel's. By our own rule, the glass's valence edge passes over one filled level for every 20 anions, which in oxides usually puts it 0.2 to 0.7 eV under the highest, and with nitrogen can put it further. Its conduction edge passes over up to as many empty levels that are spread over fewer than ten atoms.", "notes_on_the_results": {"why_null": "Most of this design's stacks have no gap, so charge can cross their interfaces and pin the line-up. The mean barriers are left null, as are those of each stack with no gap."}, "run_times": ["r²SCAN and HSE06 on the channel's crystal in our DFT code (8 atoms): 44 s on 16 vCPUs (Intel Xeon).", "melt, quench and vibrations of the glass with PET-MAD, 6 runs (120 atoms): 2,056 to 3,907 s each on 4 vCPUs (AMD EPYC).", "r²SCAN relaxation of the glass in our DFT code, 6 runs (120 atoms): 142 to 683 s each on 16 vCPUs (AMD EPYC, Intel Xeon).", "levels of the glass in our DFT code, once with HSE06 and twice with dielectric-dependent PBE0, 6 runs (120 atoms): 348 to 706 s each on 16 vCPUs (AMD EPYC, Intel Xeon).", "melt and quench of the insulator on the channel with PET-MAD, 10 runs (249 atoms): 599 to 1,864 s each on 16 vCPUs (AMD EPYC, Intel Xeon).", "r²SCAN relaxation of the stack in our DFT code, 10 runs (249 atoms): 312 to 778 s each on 16 vCPUs (AMD EPYC, Intel Xeon)."]}